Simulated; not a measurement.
{"series": "Interstitial Na at the perfect 60° dislocation (glide set) in diamond-cubic elements", "what_changes": "the host", "about": "These values are gathered from the members' own records, and the series may have further members that aren't given here. A pair of members is compared in the methods that have both. The methods disagree on it if two put it in opposite orders, each by more than any stated margin, and it's otherwise too close to tell if one is within that margin. Signs are counted likewise. A percentage is null where the mean size is within the margin. Agreement between methods doesn't show that they're right.", "quantities": [{"quantity": "the binding energy at the best place found, with the Fermi level at mid-gap unless a note says otherwise, in eV (positive for attraction)", "methods_and_checks": ["Plane-wave PAW DFT, on periodic arrays of dislocations 1 to 4 nm apart. r²SCAN relaxed the structures, and the other methods are single points. This kind of calculation missed its small check against measurements. In Si, r²SCAN binds neutral O 44% and neutral B 90% more strongly than measured, and neutral Au 53% more weakly, though measurements average over sites. A weaker check of sites, mostly against images of nitride alloys, passed with 9 of 10: in eight cases in GaN, AlN and diamond (four from one experiment) r²SCAN puts the solute on the observed side of the core, as its size alone would, and in GaN it picks the dislocation that gathers more Al, but not the one that gathers more Mg. Binding energies in other hosts, and the charge levels, are unchecked."], "members": [{"member": "diamond", "note": "Its charge is 0 at the core and +1 in the perfect crystal.", "r²SCAN": 10.6, "HSE06": 10.4, "dielectric-dependent r²SCAN hybrid": 10.67}, {"member": "Si", "note": "Its charge is +1 at the core and +1 in the perfect crystal. In r²SCAN the clean cell would itself take up charge at that Fermi level, so the neutral line isn't the true reference there.", "r²SCAN": 1.96, "HSE06": 1.92, "dielectric-dependent r²SCAN hybrid": 1.95}], "agreement": {"margin": 0.03, "all methods": {"on_each_member's_sign": {"agree": 2, "disagree": 0}, "on_each_pair's_order": {"agree": 1, "disagree": 0}}, "HSE06 against r²SCAN": {"on_each_member's_sign": {"agree": 2, "disagree": 0}, "on_each_pair's_order": {"agree": 1, "disagree": 0}, "mean_difference": -0.12, "mean_absolute_difference_as_percent_of_the_mean_size": 1.9, "mean_absolute_difference_in_changes_between_members_as_percent_of_their_mean_size": 1.9}, "dielectric-dependent r²SCAN hybrid against r²SCAN": {"on_each_member's_sign": {"agree": 2, "disagree": 0}, "on_each_pair's_order": {"agree": 1, "disagree": 0}, "mean_difference": 0.03, "mean_absolute_difference_as_percent_of_the_mean_size": 0.6, "mean_absolute_difference_in_changes_between_members_as_percent_of_their_mean_size": 0.9}}}]}